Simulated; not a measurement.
{"formula": "CsGaHP3O10", "space_group": "C2", "property": "relaxed structure and formation energy", "method": {"name": "r²SCAN", "program": "dft", "known_error": "On oxides and halides in our tests, it missed measured formation enthalpies by 0.07 eV per atom and volumes by 1% on average. Its competing phases and elements may have used any of our builds. Put on one zero, their energies agreed within 0.13 meV per atom in nine of ten, but about one magnetic run in fifty ended in another state."}, "notes": ["The hull is built from a list of measured and predicted phases of these elements, in the same method. Most of those were relaxed by a learned potential and then loosely by DFT, which in a few left the potential's cell as it was.", "A label such as P1 counts that element's sites, in the structure's order.", "The gap in r²SCAN is typically 20 to 30% too narrow, by our tests."], "caution": "Some of these results are doubtful; see the notes after them.", "structure": {"cell": {"a": 9.066, "b": 8.756, "c": 6.23, "beta": 111.88}, "sites": [["Cs", "2a", 0, 0, 0], ["Ga", "2b", 0, 0.6645, 0.5], ["H", "2b", 0, 0.2541, 0.5], ["P", "2a", 0, 0.5678, 0], ["P", "4c", 0.1819, 0.3831, 0.3946], ["O", "4c", 0.0517, 0.6603, 0.8383], ["O", "4c", 0.0596, 0.2568, 0.3579], ["O", "4c", 0.1431, 0.4581, 0.1384], ["O", "4c", 0.1494, 0.8297, 0.534], ["O", "4c", 0.1658, 0.5103, 0.5495]], "relaxed_in": "r²SCAN", "before_relaxation": {"source": "a measured one from the Crystallography Open Database", "space_group": "C2", "cell": {"a": 9.061, "b": 8.71, "c": 6.219, "beta": 111.99}, "sites": [["Cs", "2a", 0, 0, 0], ["Ga", "2b", 0, 0.6641, 0.5], ["H", "2b", 0, 0.2364, 0.5], ["P", "2a", 0, 0.5676, 0], ["P", "4c", 0.1823, 0.3822, 0.394], ["O", "4c", 0.052, 0.6595, 0.8387], ["O", "4c", 0.0624, 0.2546, 0.356], ["O", "4c", 0.1426, 0.4578, 0.1383], ["O", "4c", 0.1489, 0.8295, 0.5339], ["O", "4c", 0.1651, 0.5084, 0.5492]]}}, "values": {"formation_energy_eV_per_atom": -2.271, "energy_above_hull_meV_per_atom": 0, "cohesive_energy_eV_per_atom": 5.05, "band_gap_eV": 5.7, "gap_is_direct": false, "least_direct_gap_eV": 5.76, "density_g_per_cm3": 3.3, "volume_Å3_per_atom": 14.34, "magnetic_order": "none", "dimensions_of_bonding": 3, "is_polar": true, "nearest_neighbours_Å": {"H–O": 1.2, "P–O": 1.5, "Ga–O": 1.94, "Cs–O": 3.07}, "neighbours": {"Cs": "10 O at 3.07 to 3.66 Å [2 more O at 3.93 Å]", "Ga": "6 O (2 at 1.94, 2 at 1.96 and 2 at 1.98 Å) [GaO₆ octahedron, angles 83 to 93°]", "H": "2 O at 1.20 Å (178° apart)", "P1 and P2": "4 O at 1.50 to 1.64 Å", "O1, O4 and O5": "1 P at 1.50 to 1.52 Å, 1 Ga at 1.94 to 1.98 Å (P–O–Ga 131 to 149°) and 1 Cs at 3.23 to 3.43 Å", "O2": "1 H at 1.20 Å, 1 P at 1.52 Å and 1 Cs at 3.07 Å", "O3": "2 P at 1.59 and 1.64 Å (127° apart) and 1 Cs at 3.66 Å"}, "shortest_distances_of_other_pairs_Å": {"Cs–P": 3.78}, "lowest_mixture_of_other_formulas": [{"formula": "CsGa2P5O16", "space_group": "Pc", "share_of_atoms": 0.5, "formation_energy_eV_per_atom": -2.355, "structure_is_from": "the Materials Project"}, {"formula": "Cs2GaH3P4O14", "space_group": "P2_1/c", "share_of_atoms": 0.5, "formation_energy_eV_per_atom": -2.172, "structure_is_from": "the Materials Project"}], "energy_above_that_mixture_meV_per_atom": -7}, "measured": ["Measured at 295 K: a = 9.061 Å, b = 8.710 Å, c = 6.219 Å and β = 111.99° (Mi et al., Zeitschrift für Kristallographie - New Crystal Structures, 2003; COD 8100361). The relaxed volume is 0.8% larger. In the measured cell, the relaxed fractional coordinates put every atom but H within 0.04 Å of its measured place, and every H within 0.15 Å. A measured place of H is often rough, above all where it was found with X-rays, which hardly see H and put it too near the atom that it is bonded to.", "Measured on CsGaHP3O10 (orthorhombic): density 3.302 g/cm³ (calculated from X-ray cell).", "Measured: volume 14.22 Å³/atom (295 K, diffraction)."], "notes_on_the_results": {"notes": ["A learned potential took the relaxation's first steps, and DFT finished it. Its relaxation looked for no distortion of lower symmetry, except any that an order of spins or orbitals brings. A separate calculation of its harmonic phonons, in the same method, gave an imaginary mode. That may mean that the crystal would distort at 0 K. These values are for the structure as given.", "Through its 6 O, Ga shares corners with 6 P. Through its 4 O, P1 shares corners with 2 Ga and 2 P (P–O–P 127°). Through its 4 O, P2 shares corners with 2 Ga and 1 P (P–O–P 127°). That count leaves out Cs.", "The formation energy is relative to bcc Cs, α-Ga, H₂ molecules, black P (measured enthalpies usually start from red P or else from white P, which lies higher) and O₂ molecules.", "Another structure of this formula, one from the Materials Project in space group Pca2_1, lies 1 meV per atom below the crystal, which counts as a tie, and has nearly the same volume.", "The relaxed crystal is itself among the listed phases, one from the Materials Project, and the Materials Project or the COD lists a sample in its space group.", "No moments survive from a start with parallel spins.", "The band gap is indirect, from the zone-boundary point k = (0, 1, 0) to Γ. The least direct gap lies at Γ. Here k is in the reciprocal axes of the conventional cell."]}, "run_times": {"relaxation_and_ground_state": ["r²SCAN single point (16 atoms, 45 k-points, spin-polarised): 19 s on 4 vCPUs (AMD EPYC).", "r²SCAN single point (16 atoms, 175 k-points): 10 s on 16 vCPUs (AMD EPYC).", "r²SCAN relaxation (16 atoms, 45 k-points, 6 steps): 11 s on 16 vCPUs (AMD EPYC).", "r²SCAN single point with band energies (16 atoms, 45 k-points, bands at 107 k-points): 16 s on 16 vCPUs (AMD EPYC).", "r²SCAN single point with band energies (16 atoms, 45 k-points, bands at 19 k-points): 22 s on 4 vCPUs (AMD EPYC).", "Together these used 13 vCPU-minutes."]}}